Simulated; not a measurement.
{"formula": "LiMn5Br12", "space_group": "C2/m", "property": "orbital make-up of the electronic states", "method": {"name": "r²SCAN+U+rVV10 (U = 1.7 eV on Mn), with Löwdin's projections of the states", "program": "our DFT code", "known_error": "In our tests on eleven compounds of Cr to Ni, VASP's U, which acts on other orbitals than our DFT code's, gave the d states 1 to 9 points more of the valence edge, in one made the lowest empty state another band's, and moved the d states' centre up by up to 0.4 eV and the anion's p down by up to 0.6 in the five where those were compared, while another choice of orbitals often changes a share by 10 to 60% of itself."}, "notes": ["Our DFT code projects the states on free atoms' orbitals, made orthogonal by Löwdin's method, and our own script averages over energy, so counts and shares are approximate.", "A shell's centre is the mean energy of the middle 80% of its filled states, over all its element's atoms, and its marks are the means around their 10% and 90% points. Its count includes its share of the bonds, so a formally empty shell has one too.", "Energies are from the Fermi level, and states are counted down to −12 eV, or −17 for Br 4p. A shell may have gaps between its marks, so its centre is a mean and needn't be a level. Weight in a distant band can pull a mark far out, and the centre too.", "The U lowers the filled states of the shell that it acts on and raises the empty ones, so these figures depend on its size.", "Densities of states are of both spins, and are converged to about 5%, except beside narrow peaks and in dips. Those at the Fermi level are averaged over about 0.1 eV, so beside a steep edge they take in its tail.", "The rest of the states lies in shells that aren't named, such as most elements' outer s, or in no orbital, as between the atoms. Most metals' empty p shells aren't projected on, so their neighbours' counts and shares take in part of that weight.", "These states are calculated without spin–orbit coupling, which would split Br 4p.", "The remaining notes are on the crystal's structure and ground state.", "r²SCAN+U+rVV10 can choose the wrong magnetic order, or give one to a crystal that really has none."], "caution": "The crystal's structure or ground state is in some doubt; see the notes after the results.", "structure": {"cell": {"a": 6.582, "b": 11.571, "c": 12.607, "beta": 80.89}, "sites": [["Li", "2a", 0, 0, 0], ["Mn", "2d", 0, 0.5, 0.5], ["Mn", "4g", 0, 0.3365, 0], ["Mn", "4h", 0, 0.1665, 0.5], ["Br", "4i", 0.1287, 0, 0.6232], ["Br", "4i", 0.2985, 0, 0.1211], ["Br", "8j", 0.1287, 0.3333, 0.6226], ["Br", "8j", 0.2161, 0.1707, 0.881]], "relaxed_in": "r²SCAN+U+rVV10 (U = 1.7 eV on Mn)", "starting_structure": "a guess, made by putting other elements into another crystal's structure, and relaxing or resizing it with learned potentials"}, "values": {"filled_shells": {"Mn 3d": {"electrons_per_atom": 5.2, "centre_eV": -3.48, "lower_mark_eV": -4.4, "upper_mark_eV": -1.4}, "Br 4p": {"electrons_per_atom": 5.5, "centre_eV": -2.27, "lower_mark_eV": -4.1, "upper_mark_eV": -0.7}}, "states_at_the_fermi_level_per_eV_per_atom": 0.39, "mean_states_per_eV_per_atom_in_ranges_from_the_fermi_level": {"−1.5 to 0 eV": 0.77, "−0.3 to 0 eV": 0.67, "0 to 0.3 eV": 0.19, "0 to 1.5 eV": 0.038}, "shares_at_the_fermi_level_percent": {"Br 4p": 77, "Mn 3d": 22, "the rest": 1}, "states_at_the_fermi_level_per_eV_per_atom_of_its_element": {"Mn 3d": 0.31, "Br 4p": 0.44}}, "ground_state": {"method": "r²SCAN+U+rVV10", "program": "our DFT code", "energy_above_hull_meV_per_atom": 16, "magnetic_order": "ferromagnetic", "kind_of_order_is_decided_in_this_method": false}, "notes_on_the_results": {"notes": ["Within 1.5 eV of the Fermi level the density of states, per eV and atom and averaged over about 0.1 eV, is highest (1.10) at −1.25 eV. Within 1.5 eV of the Fermi level it is lowest (0.000) at the upper end of that range.", "The remaining notes are on the crystal's structure and ground state.", "The magnetic order is undecided, since the lowest states are too close to rank with confidence.", "The electrons with a U may settle in several states, and this is the lowest that a search found in this cell.", "The ground state's Fermi level lies about 0.2 eV below a gap of about 3.1 eV, with 1 hole between them for every 18 atoms.", "The crystal comes out as a metal with its U, which suits insulators: a U favours moments, and an order of charges or orbitals that would open a gap can be missed."]}, "run_times": {"this_property": ["Our DFT code, r²SCAN+U+rVV10 single point with density of states (18 atoms, 108 k-points, 864-point k-mesh for the density of states, spin-polarised): 6.0 min on 16 vCPUs (AMD EPYC)."]}}